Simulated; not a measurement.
{"formula": "TiZn3", "space_group": "Pm-3m", "property": "electric field gradients and quadrupole couplings", "method": {"name": "r²SCAN", "program": "dft", "known_error": "In our tests on 74 crystals, none a known magnet or with a U, 83 quadrupole couplings lay typically 10% from the measured ones, but small ones can be far off, and in four salts with nearly degenerate d orbitals Fe's Mössbauer splittings were mostly 1.6 to 3 times too large."}, "notes": ["The gradients are for atoms at rest. Vzz is the tensor's principal value of largest size. A coupling is the size of eQVzz/h, for the isotope's tabulated quadrupole moment Q (Stone, IAEA, INDC(NDS)-0833, 2021).", "The gradients are those of the magnetic state, whose order, uneven filling of the orbitals or slight distortion can give a site a gradient or an asymmetry that the structure's symmetry forbids. Where it makes a site's atoms differ, the largest is given. An NQR line leaves out the hyperfine field of that order, which would split it."], "caution": "The crystal's structure or ground state is in some doubt; see the notes after the results.", "structure": {"cell": {"a": 3.878}, "sites": [["Ti", "1a", 0, 0, 0], ["Zn", "3c", 0, 0.5, 0.5]], "relaxed_in": "r²SCAN", "starting_structure": "a measured one from the Crystallography Open Database"}, "values": {"sites": {"Ti": {"Vzz_1e21_V_per_m2": 0.0}, "Zn": {"Vzz_1e21_V_per_m2": 4.19, "asymmetry": 0.0, "Vzz_axis": "along ⟨100⟩", "isotope": "67Zn", "quadrupole_coupling_size_MHz": 12.4, "highest_NQR_line_MHz": 3.71}}}, "ground_state": {"method": "r²SCAN", "program": "dft", "energy_above_hull_meV_per_atom": 1, "magnetic_order": "antiferromagnetic"}, "notes_on_the_results": {"notes": ["The remaining notes are on the crystal's structure and ground state.", "Only some starts reach its moments, and DFT often gives such a metal moments that the real one lacks, so this one's may not be real."]}, "run_times": {"this_property": ["r²SCAN single point with electric field gradients (8 atoms, 15×15×15 k-mesh, spin-polarised): 10 s on 16 vCPUs (AMD EPYC).", "r²SCAN single point with electric field gradients (8 atoms, 12×12×12 k-mesh, spin-polarised): 22 s on 4 vCPUs (AMD EPYC).", "Together these used 4.1 vCPU-minutes."]}}